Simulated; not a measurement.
{"formula": "Ce2Co3Si5", "space_group": "Ibam", "property": "relaxed structure and formation energy", "method": {"name": "r²SCAN", "program": "dft", "known_error": "On magnetic metals in our tests, it missed measured formation enthalpies by 0.08 eV per atom and volumes by 2% on average."}, "notes": ["A learned potential took the relaxation's first steps, and DFT finished it. No distortion of lower symmetry was looked for, except any that an order of spins or orbitals brings, so the crystal may be unstable against one.", "The hull is built from a list of measured and predicted phases of these elements, in the same method. Most of those were relaxed by a learned potential and then loosely by DFT, which in a few left the potential's cell as it was.", "In our tests the cohesive energies of 22 transition metals missed by 0.4 eV per atom on average, and a compound carries its elements' errors in proportion.", "The states at the Fermi level are averaged over about 0.1 eV.", "A label such as Co1 counts that element's sites, in the structure's order.", "The formation energy is relative to fcc Ce, ferromagnetic fcc Co (lower in r²SCAN than its usual form) and diamond Si.", "Our list of phases has no other structure of this formula, so none was compared.", "r²SCAN leaves the 4f electron of trivalent Ce at the Fermi level, which can make an insulator a metal. A partly filled 4f shell has several states in r²SCAN, and a calculation can end in one that is up to 0.1 eV per atom above the lowest. r²SCAN puts the magnetic metals Cr, Fe and Co too low in energy beside many of their compounds, so one that has been made can seem unstable, most of all where that element is among its competing phases. In our tests, the formation energies of CoSb, Co₂P, Zr₂Co, HfCo₂, FeGe, FeSi and Cr₃Si lay about 0.1 to 0.2 eV per atom above measured ones, but those of Pt's alloys with Cr or Fe (CrPt₃, FePt, FePt₃ and Fe₃Pt) lay about as far below.", "r²SCAN can give a metal moments that are too large, or that the real one lacks, and can choose the wrong order."], "caution": "Some of these results are doubtful; see the notes after them.", "values": {"formation_energy_eV_per_atom": -0.696, "energy_above_hull_meV_per_atom": 0, "cohesive_energy_eV_per_atom": 5.24, "band_gap_eV": 0.0, "states_at_fermi_level_per_eV_per_atom": 0.36, "unenhanced_sommerfeld_coefficient_mJ_per_K2_per_mol_of_atoms": 0.85, "density_g_per_cm3": 6.55, "volume_Å3_per_atom": 15.14, "magnetic_order": "antiferromagnetic", "kind_of_order_is_decided_in_this_method": false, "net_moment_μB_per_formula_unit": 0.0, "dimensions_of_bonding": 3, "is_polar": false, "nearest_neighbours_Å": {"Co–Si": 2.29, "Ce–Si": 2.87}, "neighbours": {"Ce": "10 Si at 2.87 to 3.13 Å and 7 Co at 2.97 to 3.39 Å", "Co1": "6 Si (4 at 2.32 and 2 at 2.67 Å), 2 Co at 2.82 Å and 4 Ce at 3.24 Å", "Co2": "5 Si (3 at 2.29 and 2 at 2.35 Å) and 5 Ce at 2.97 to 3.39 Å", "Si1": "4 Co at 2.35 Å, 4 Si (2 at 2.82 and 2 at 2.93 Å) and 4 Ce at 3.05 Å", "Si2": "3 Co (2 at 2.29 and 1 at 2.67 Å), 2 Si at 2.49 Å and 4 Ce (2 at 3.05 and 2 at 3.13 Å) [3 more Si at 2.82 to 2.93 Å]", "Si3": "3 Co (1 at 2.29 and 2 at 2.32 Å), 2 Si at 2.49 Å and 4 Ce (1 at 2.87, 2 at 3.04 and 1 at 3.07 Å)"}, "shortest_distances_of_other_pairs_Å": {"Ce–Ce": 3.89}, "lowest_mixture_of_other_formulas": [{"formula": "CeCoSi2", "space_group": "Cmcm", "share_of_atoms": 0.8, "formation_energy_eV_per_atom": -0.727, "structure_is_from": "the Materials Project"}, {"formula": "CoSi", "space_group": "P2_13", "share_of_atoms": 0.2, "formation_energy_eV_per_atom": -0.479, "structure_is_from": "the Materials Project"}], "energy_above_that_mixture_meV_per_atom": -18}, "structure": {"cell": {"a": 9.586, "b": 11.205, "c": 5.639}, "sites": [["Ce", "8j", 0.2372, 0.3693, 0], ["Co", "4a", 0, 0, 0.25], ["Co", "8j", 0.1168, 0.6353, 0], ["Si", "4b", 0.5, 0, 0.25], ["Si", "8g", 0, 0.2382, 0.25], ["Si", "8j", 0.1472, 0.1059, 0]], "relaxed_in": "r²SCAN", "before_relaxation": {"source": "a calculated one from the Materials Project", "space_group": "Ibam", "cell": {"a": 9.653, "b": 11.285, "c": 5.629}, "sites": [["Ce", "8j", 0.2351, 0.3682, 0], ["Co", "4a", 0, 0, 0.25], ["Co", "8j", 0.1163, 0.6365, 0], ["Si", "4b", 0.5, 0, 0.25], ["Si", "8g", 0, 0.2343, 0.25], ["Si", "8j", 0.149, 0.1045, 0]]}}, "notes_on_the_results": {"notes": ["The relaxed crystal is itself among the listed phases, one from the Materials Project, and the Materials Project or the COD lists a sample in its space group.", "The magnetic order is undecided, since the lowest states are too close to rank with confidence."]}, "run_times": {"relaxation_and_ground_state": ["r²SCAN single point, 2 runs (20 atoms): 59 s (144 k-points, light settings) and 96 s (32 k-points, spin-polarised) on 4 vCPUs (AMD EPYC).", "r²SCAN single point, 11 runs (spin-polarised): from 45 s (20 atoms, 144 k-points, light settings) to 8.5 min (40 atoms, 180 k-points) on 16 vCPUs (AMD EPYC), summing to 30 min.", "r²SCAN relaxation (20 atoms, 144 k-points, spin-polarised, 7 steps): 3.6 min on 16 vCPUs (AMD EPYC).", "r²SCAN single point with band energies (40 atoms, 180 k-points, bands at 112 k-points, spin-polarised): 13 min on 16 vCPUs (AMD EPYC).", "Together these used 12 vCPU-hours."]}}